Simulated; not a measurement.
{"formula": "HoAu2", "space_group": "I4/mmm", "property": "relaxed structure and ground state", "method": {"name": "BEEF-vdW", "program": "VASP 6.6.1", "in_general": "The crystal is relaxed with density functional theory in VASP, a plane-wave PAW code, using BEEF-vdW, a nonlocal van der Waals functional that was trained on molecules, solids and surfaces, with spin. DFT starts from a learned potential's guess (PET-MAD or PET-OMat) where that lies near the starting structure, and from the starting structure too where the guess goes far. A few collinear magnetic orders are tried wherever a moment survives, and the relaxation keeps the starting symmetry unless such an order lowers it. All this is at 0 K, for perfectly ordered crystals, without zero-point energy, spin–orbit coupling or a Hubbard U. VASP gives the energies, forces and stresses, and our own optimiser moves the atoms and the cell, with the stress corrected for the finite cutoff.", "caveats": ["Holding 4f in the core can leave false steps in formation energy against La and Lu, which keep it in the valence. We haven't measured them in BEEF-vdW. A frozen 4f shell overstates the lanthanides' contraction. In our r²SCAN tests against measured cells, insulators' volumes were typically 2% too large with Pr or Nd and 1 to 2% too small with Dy to Tm, against 0.5% too large with Y, La or Lu.", "Our PAW files hold the 4f electrons of Ho in the core, as those of a trivalent ion, so its 4f moments and levels are left out unless a method treats that shell by name."]}, "notes": ["Ho is calculated as trivalent, with its 4f electrons held in the core, so their moment and levels are left out.", "Holding 4f in the core can leave false steps in formation energy against La and Lu, which keep it in the valence. We haven't measured them in BEEF-vdW. A frozen 4f shell overstates the lanthanides' contraction. In our r²SCAN tests against measured cells, insulators' volumes were typically 2% too large with Pr or Nd and 1 to 2% too small with Dy to Tm, against 0.5% too large with Y, La or Lu."], "structure": {"cell": {"a": 3.755, "c": 9.137}, "sites": [["Ho", "2a", 0, 0, 0], ["Au", "4e", 0, 0, 0.3363]], "relaxed_in": "BEEF-vdW", "starting_structure": "a measured one from the Crystallography Open Database", "before_relaxation": {"space_group": "I4/mmm", "cell": {"a": 3.677, "c": 8.94}, "sites": [["Ho", "2a", 0, 0, 0], ["Au", "4e", 0, 0, 0.333]]}}, "values": {"volume_Å3_per_atom": 21.47, "density_g_per_cm3": 14.41, "formation_energy_eV_per_atom": -0.859, "band_gap_eV": 0.0, "magnetic_order_without_4f_moments": "none"}, "measured": ["Measured at an unlisted temperature: a = 3.677 Å and c = 8.940 Å (Atoji, The Journal of Chemical Physics, 1972; COD 1510419). The relaxed volume is 6.6% larger. In the measured cell, the relaxed fractional coordinates put every atom within 0.03 Å of its measured place."], "notes_on_the_results": {"notes": ["Relaxed HoAu₂: space group I4/mmm, 3 atoms in the primitive cell, 21.47 Å³ per atom, 14.41 g/cm³", "Neighbours: Ho has 10 Au (8 at 3.05 and 2 at 3.07 Å). Au has 5 Au (1 at 2.99 and 4 at 3.09 Å) and 5 Ho (4 at 3.05 and 1 at 3.07 Å). The shortest Ho–Ho distance is 3.75 Å.", "Formation energy: −0.859 eV per atom, from hcp Ho (space group P6_3/mmc) and fcc Au (space group Fm-3m).", "Magnetism: no moments. No lower state came from starting with parallel spins. Ho's 4f moment is left out, since its 4f electrons are held in the core.", "Band gap (BEEF-vdW): none, so it is a metal. The density of states at the Fermi level, averaged over about 0.1 eV, is 0.38 per eV per atom."]}, "run_times": {"this_calculation": ["VASP, BEEF-vdW single point, 3 runs (3 atoms, light settings): from 23 s (75 k-points, spin-polarised) to 42 s (400 k-points, spin-polarised) on 16 vCPUs, summing to 88 s.", "The learned potential PET-OMat, finite-difference Hessian to precondition DFT's relaxation, 2 runs (3 atoms): 9 to 10 s each on 4 vCPUs (AMD EPYC).", "VASP, BEEF-vdW relaxation, 2 runs (3 atoms, 3 steps): 89 s (288 k-points) and 1.9 min (1,600 k-points) on 16 vCPUs.", "VASP, BEEF-vdW single point with band energies (3 atoms, 864 k-points, bands at 153 k-points): 40 s on 16 vCPUs (Intel Xeon).", "Together these used 89 vCPU-minutes."]}}